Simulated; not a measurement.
{"formula": "FrLiMgTe2", "space_group": "I-4m2", "property": "relaxed structure and formation energy", "method": {"name": "r²SCAN+rVV10", "program": "dft", "known_error": "On compounds with a large volume per atom in our tests, it missed measured formation enthalpies by 0.06 eV per atom and volumes by 1.7% on average."}, "notes": ["A learned potential took the relaxation's first steps, and DFT finished it. No distortion of lower symmetry was looked for, except any that an order of spins or orbitals brings, so the crystal may be unstable against one.", "The values with spin–orbit coupling rest on a further run, with no atom moved. All the others leave it out.", "The hull is built from a list of measured and predicted phases of these elements, in the same method. Most of those were relaxed by a learned potential and then loosely by DFT, which in a few left the potential's cell as it was.", "Our list of phases has no other structure of this formula, so none was compared.", "Nearly all the compounds of Fr from which the hull is built are copies of like elements' compounds, so a missing competing phase is likelier than usual.", "Francium has no stable isotope, so this crystal is radioactive.", "The gap in r²SCAN+rVV10 is typically 20 to 30% too narrow, by our tests.", "With spin–orbit coupling a gap in r²SCAN+rVV10 is usually too narrow, so it needn't be nearer the real one than the gap without."], "structure": {"cell": {"a": 4.639, "c": 15.756}, "sites": [["Fr", "2a", 0, 0, 0], ["Li", "2c", 0, 0.5, 0.25], ["Mg", "2d", 0, 0.5, 0.75], ["Te", "4e", 0, 0, 0.3508]], "relaxed_in": "r²SCAN+rVV10", "before_relaxation": {"source": "a guess, made by putting other elements into another crystal's structure, with its cell estimated from like compounds, by learned potentials and a fit to DFT's volumes", "space_group": "I-4m2", "cell": {"a": 4.676, "c": 15.832}, "sites": [["Fr", "2a", 0, 0, 0], ["Li", "2c", 0, 0.5, 0.25], ["Mg", "2d", 0, 0.5, 0.75], ["Te", "4e", 0, 0, 0.3518]]}}, "values": {"formation_energy_eV_per_atom": -1.248, "energy_above_hull_meV_per_atom": 0, "band_gap_eV": 2.88, "gap_is_direct": false, "least_direct_gap_eV": 2.96, "density_g_per_cm3": 4.99, "volume_Å3_per_atom": 33.91, "magnetic_order": "none", "formation_energy_with_spin_orbit_eV_per_atom": -1.242, "band_gap_with_spin_orbit_eV": 2.6, "least_direct_gap_with_spin_orbit_eV": 2.69, "dimensions_of_bonding": 3, "is_polar": false, "nearest_neighbours_Å": {"Li–Te": 2.81, "Mg–Te": 2.81, "Fr–Te": 4.04}, "neighbours": {"Fr": "8 Te at 4.04 Å [FrTe₈ cube]", "Li": "4 Te at 2.81 Å [LiTe₄ tetrahedron]", "Mg": "4 Te at 2.81 Å [MgTe₄ tetrahedron]", "Te": "2 Li at 2.81 Å, 2 Mg at 2.81 Å and 4 Fr at 4.04 Å"}, "shortest_distances_of_other_pairs_Å": {"Li–Mg": 3.28}, "lowest_mixture_of_other_formulas": [{"formula": "Fr2Mg3Te4", "space_group": "Ibam", "share_of_atoms": 0.45, "formation_energy_eV_per_atom": -1.203, "structure_is_by_analogy": true}, {"formula": "Li2Te", "space_group": "Fm-3m", "share_of_atoms": 0.3, "formation_energy_eV_per_atom": -1.178, "structure_is_from": "the Materials Project"}, {"formula": "Fr2MgTe2", "space_group": "Ibam", "share_of_atoms": 0.25, "formation_energy_eV_per_atom": -1.236, "structure_is_by_analogy": true}], "energy_above_that_mixture_meV_per_atom": -44}, "notes_on_the_results": {"notes": ["Through its 4 Te, Li shares edges with 4 Mg, and corners with 4 Li (Li–Te–Li 111°). Through its 4 Te, Mg shares edges with 4 Li, and corners with 4 Mg (Mg–Te–Mg 111°). That count leaves out Fr.", "The formation energy is relative to bcc Fr (a calculated form, as the solid has never been made), bcc Li, hcp Mg and trigonal Te.", "The relaxed crystal is itself among the listed phases, one built by analogy with a form of CsLiMgTe₂.", "No moments survive from a start with parallel spins.", "The band gap is indirect, from a point near k = (0.13, 0.13, 0) to the zone-boundary point k = (0, 0, 1). The least direct gap lies at Γ. Here k is in the reciprocal axes of the conventional cell."]}, "run_times": {"relaxation_and_ground_state": ["The learned potential PET-MAD, first guess at the structure, which DFT may not use (5 atoms): 11 s on 4 vCPUs (AMD EPYC).", "r²SCAN+rVV10 single point, 3 runs (5 atoms): from 16 s (36 k-points) to 49 s (75 k-points, spin-polarised) on 4 vCPUs (Intel Xeon), summing to 93 s.", "r²SCAN+rVV10 relaxation (5 atoms, 75 k-points, 6 steps): 90 s on 4 vCPUs (Intel Xeon).", "r²SCAN+rVV10 single point with band energies, 2 runs (5 atoms, 75 k-points): 20 s (bands at 13 k-points) and 29 s (bands at 55 k-points) on 4 vCPUs (Intel Xeon).", "r²SCAN+rVV10+SOC single point with band energies (5 atoms, 36 k-points, bands at 8 k-points): 75 s on 4 vCPUs (Intel Xeon).", "r²SCAN+rVV10+SOC single point with band energies (5 atoms, 36 k-points, with a search for the band edges over many further k-points): 29 s on 16 vCPUs (AMD EPYC).", "Together these used 29 vCPU-minutes."]}}